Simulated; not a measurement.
{"formula": "Bi3IrO7", "space_group": "Cmcm", "property": "band gap", "method": {"name": "HSE06, without phonons or spin–orbit coupling", "program": "dft", "known_error": "In our tests HSE06 left no gap in two magnets that are measured to have one of about 1 eV or more."}, "notes": ["The calculation keeps the crystal's symmetry, so it could miss a gap that needs orbitals or charges to order, or atoms to pair.", "Spin–orbit coupling, which is left out, can open a gap in a partly filled 4d or 5d shell.", "An atomic sphere holds only a third to three quarters of a 4d or 5d ion's spin.", "The remaining notes are on the crystal's structure and ground state.", "Without a U, r²SCAN can turn an insulating oxide or halide with moments into a metal.", "r²SCAN can give a metal moments that are too large, or that the real one lacks, and can choose the wrong order."], "caution": "The crystal's structure or ground state is in some doubt; see the notes after the results.", "structure": {"cell": {"a": 7.701, "b": 10.678, "c": 7.499}, "sites": [["Bi", "4a", 0, 0, 0], ["Bi", "8g", 0.2352, 0.2635, 0.25], ["Ir", "4b", 0, 0.5, 0], ["O", "4c", 0, 0.1371, 0.25], ["O", "4c", 0, 0.4407, 0.25], ["O", "4c", 0, 0.8629, 0.25], ["O", "16h", 0.1918, 0.3781, 0.5308]], "relaxed_in": "r²SCAN", "starting_structure": "a calculated one from the Alexandria database"}, "values": {"band_gap_eV": 0.0, "sizes_of_the_largest_moments_within_atomic_spheres_μB": {"Ir": 0.44}}, "ground_state": {"method": "r²SCAN", "program": "dft", "energy_above_hull_meV_per_atom": 32, "band_gap_eV": 0.0, "band_gap_with_spin_orbit_eV": 0.0, "magnetic_order": "ferromagnetic", "kind_of_order_is_decided_in_this_method": false}, "notes_on_the_results": {"notes": ["Neither spin has a gap at the Fermi level in HSE06.", "The remaining notes are on the crystal's structure and ground state.", "The crystal lies 32 meV per atom above another structure of this formula, one built by analogy with a form of Bi₃SbO₇, in space group P-1.", "The magnetic order is undecided, since the lowest states are too close to rank with confidence.", "Spin–orbit coupling takes the ground state's largest spin moment from 0.29 to 0.20 μB."]}, "run_times": {"this_property": ["HSE06 single point with band energies, 2 runs (22 atoms, 48 k-points, bands at 5 k-points, spin-polarised): 4.8 to 8.9 min each on 16 vCPUs (AMD EPYC).", "PBEsol+U single point, 6 runs (22 atoms, 8 k-points, spin-polarised): 12 to 82 s each on 4 vCPUs (AMD EPYC), summing to 3.3 min.", "PBEsol+U search for the lowest filling of the orbitals (22 atoms, 8 k-points, spin-polarised, light settings): 2.7 min on 4 vCPUs (AMD EPYC).", "Together these used 4.1 vCPU-hours."]}}